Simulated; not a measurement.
{"material": "amorphous Si₃₈H₃₅N₂₇ at 2.098 g/cm³", "nominal_atomic_percent": {"H": 35.0, "N": 27.0, "Si": 38.0}, "how_its_cells_were_made": "Learned potentials (NEPs) cooled 6 melts of about 132 atoms (starting temperature 3200 to 3600 K) at 7.6 to 29 K/ps, at the stated density. Of several coolings of each, the amorphous one of lowest energy was annealed by the learned potential PET-MAD. The amorphous ones were 1 from NEP89 and 5 from the NEP fitted to PBEsol. VASP, in r²SCAN+rVV10 without spin, then relaxed each glass's atoms at 0 K. Springs hindered gas molecules from forming while it was hot. The density is an input. So fast a quench leaves far more dangling bonds than a real film has, and the composition may really crystallise or unmix.", "cells": 6, "density": {"method": "It's an input.", "g_per_cm3": 2.1}, "pressure": {"method": "The static pressure at that density, in r²SCAN+rVV10 by our DFT code.", "known_error": "It was within 1.5 GPa of VASP's in 19 films. It depends on the quench, and isn't a prediction of a deposited film's stress.", "gpa": 0.6}, "thermal_conductivity": {"method": "Calculated by the harmonic theory of Allen and Feldman, in r²SCAN+rVV10 without spin, by our plane-wave PAW DFT code. That relaxed each cell's atoms again at its volume, to 0.003 eV/Å, and found its force constants by perturbation theory, at 500 eV and the k-point (¼, ¼, ¼). They were interpolated to 4×4×4 wavevectors, with the long-ranged forces of the Born charges. Those forces are left out in cells 4 and 6, where the filled and empty levels at that k-point, which may be a defect's, lie within 0.5 eV, and the levels there are smeared by 0.05 eV. A mode's diffusivity sums its couplings to the others by the heat flux, and we gave that sum's delta function a Gaussian's standard deviation of 1.5 to 1.6 meV, which is four spacings of the lower half of the modes. The modes have Bose–Einstein statistics, and the structure is frozen at every temperature. Anharmonicity, the long free paths of sound waves, any electrons' heat and a film's interfaces are left out.", "known_error": "It failed its check, and can read far too low. For 17 films of silicon nitride, silicon and carbon at room temperature, it gave a median 0.7 of the measured value, and 0.4 to 1.0 for eight in ten. It told them apart no better than one constant does. Hydrogenated silicon came out at a third of the measured value, and a bulk diamond-like carbon at under a tenth. Three carbon films read 0.8 to 1.5 at room temperature, and 0.4 to 0.9 at 100 K.", "numerical_tests": "In tests on ten networks' cells, more k-points moved the value at 300 K by 1% or less, and the Born charges' forces by up to 3%. Twice the atoms raised silicon's by 11%. VASP's force constants, with our own sum, agreed within about 1% in one cell.", "cautions": ["Some of these results are doubtful; see the notes after them."], "at_300_k_w_per_m_k": 0.645, "its_standard_error_over_the_cells": 0.01, "by_cell_at_300_k_w_per_m_k": {"1": 0.68, "2": 0.619, "3": 0.686, "4": 0.626, "5": 0.632, "6": 0.625}, "thermal_diffusivity_at_300_k_mm2_per_s": 0.361, "by_temperature_w_per_m_k": {"100 K": 0.305, "150 K": 0.431, "200 K": 0.522, "250 K": 0.591, "300 K": 0.645, "400 K": 0.718, "500 K": 0.763, "600 K": 0.792}, "notes_on_the_results": {"cautions": ["In cell 3, halving or doubling the Gaussian changes the value at 100 K by 11%."]}}, "minimum_thermal_conductivity": {"method": "Cahill and Pohl's formula, for comparison, with the speeds of sound from Voigt's averages of VASP's r²SCAN+rVV10 elastic constants. For those a learned potential proposed how the ions follow a strain.", "known_error": "For 17 films, the value at 300 K was a median 0.75 of the measured one, and 0.55 to 1.5 for eight in ten. It told them apart no better than one constant does.", "longitudinal_and_transverse_speeds_km_per_s": [7.01, 4.11], "at_300_k_w_per_m_k": 1.3, "at_high_temperature_w_per_m_k": 1.6}, "thermodynamics": {"method": "Our harmonic sums over the same r²SCAN+rVV10 modes of our DFT code, at constant volume.", "known_error": "They weren't checked against measurements. They leave out anharmonicity, expansion, the glass transition and the configurational entropy.", "heat_capacity_j_per_g_k": {"100 K": 0.255, "150 K": 0.423, "200 K": 0.582, "250 K": 0.726, "300 K": 0.851, "400 K": 1.04, "500 K": 1.18, "600 K": 1.27}, "vibrational_entropy_at_300_k_j_per_k_and_mole_of_atoms": 10.6, "zero_point_energy_mev_per_atom": 143.0}, "vibrations": {"method": "Our sums over the same harmonic r²SCAN+rVV10 modes and Allen–Feldman diffusivities of our DFT code, with the cells pooled. A participation ratio is 1 where all atoms share a mode's energy equally.", "known_error": "They weren't checked against measurements. In four cells of various glasses, VASP's wavenumbers agreed within about 5 cm⁻¹ (root mean square). So small a cell describes the lowest band poorly, and overstates a localised mode's participation ratio.", "columns": ["per cent of the modes", "their mean diffusivity in mm²/s", "per cent of the conductivity at 300 K", "their mean participation ratio at Γ", "per cent of the infrared intensity at Γ, by the Born charges of cells 1, 2, 3 and 5"], "by_wavenumber_per_cm": {"0 to 200": [12.2, 0.656, 42.7, 0.26, 0.6], "200 to 400": [18.9, 0.407, 35.7, 0.34, 2.2], "400 to 600": [15.8, 0.218, 12.3, 0.26, 6.4], "600 to 800": [15.3, 0.119, 4.3, 0.17, 26.0], "800 to 1000": [20.8, 0.153, 4.5, 0.2, 46.7], "1000 to 1200": [4.9, 0.111, 0.5, 0.1, 5.9], "1200 to 1400": [0.2, 0.002, 0.0, 0.01, 0.3], "1400 to 1600": [0.2, 0.022, 0.0, 0.02, 1.2], "1600 to 1800": [0.1, 0.0, 0.0, 0.01, 0.0], "1800 to 2000": [0.2, 0.022, 0.0, 0.01, 1.4], "2000 to 2200": [2.8, 0.005, 0.0, 0.01, 3.6], "2200 to 2400": [7.9, 0.006, 0.0, 0.02, 5.1], "2400 to 2600": [0.2, 0.0, 0.0, 0.01, 0.1], "3200 to 3400": [0.1, 0.0, 0.0, 0.01, 0.3], "3400 to 3600": [0.3, 0.0, 0.0, 0.01, 0.2]}}, "dielectric_response": {"method": "Perturbation theory in r²SCAN+rVV10 by our DFT code, on a shifted 2×2×2 mesh, with the ions' part from the harmonic modes at Γ. One soft mode can dominate that part in a cell, so these are medians over cells 1, 2, 3 and 5.", "known_error": "These weren't checked against measurements, and defect levels in a quenched cell's gap can inflate them. In 16 cells the electronic constant was a median 7% above that of a method in VASP, and the static one 11%.", "electronic_dielectric_constant": 4.84, "static_dielectric_constant": 7.94, "mean_born_charges_e": {"H": -0.44, "N": -2.52, "Si": 2.2}}, "run_times": ["r²SCAN+rVV10 relaxation, perturbation theory with a field and Allen–Feldman sums in our DFT code, 4 runs (129 to 132 atoms): 1,419 to 1,832 s each on 16 vCPUs (AMD EPYC).", "r²SCAN+rVV10 relaxation, perturbation theory and Allen–Feldman sums in our DFT code, 2 runs (132 to 133 atoms): 1,506 to 1,507 s each on 16 vCPUs (AMD EPYC)."]}